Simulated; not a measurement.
{"formula": "Co3(C4O4)2(OH)2", "space_group": "C2/m", "property": "magnetic ground state among collinear orders", "method": {"name": "r²SCAN", "program": "dft", "known_error": "On insulators without a U in our tests, it told rightly whether a magnet has a net moment or is an antiferromagnet in 124 of 135, missed measured ordered moments by 0.4 μB on average, and gave an order to 9 of 22 that really have none. Its competing phases and elements may have used one too. Put on one zero, their energies agreed within 0.13 meV per atom in nine of ten, but about one magnetic run in fifty ended in another state."}, "notes": ["The moments are spins alone, and a site's is that within a sphere whose radius is about 0.4 of its atom's shortest bond.", "A label such as Co1 counts that element's sites, in the structure's order."], "caution": "Some of these results are doubtful; see the notes after them.", "structure": {"cell": {"a": 9.583, "b": 12.597, "c": 5.425, "beta": 90.31}, "sites": [["Co", "2a", 0, 0, 0], ["Co", "4h", 0, 0.1232, 0.5], ["H", "4i", 0.2022, 0, 0.3413], ["C", "8j", 0.1914, 0.2428, 0.1611], ["C", "8j", 0.195, 0.1884, 0.9217], ["O", "4i", 0.1022, 0, 0.3265], ["O", "8j", 0.1212, 0.2375, 0.3527], ["O", "8j", 0.1284, 0.1127, 0.8239]], "relaxed_in": "r²SCAN", "starting_structure": "a measured one from the Crystallography Open Database"}, "values": {"magnetic_order": "ferromagnetic", "kind_of_order_is_decided_in_this_method": false, "net_moment_μB_per_formula_unit": 9.0, "magnetisation_T": 0.32, "site_moments_μB": {"Co1": 2.57, "Co2": 2.56, "O1": 0.07, "O2": 0.03, "O3": 0.05}, "list_of_orders": [{"order": "spins opposed in none of the Co2–Co2 pairs at 3.10 Å, none of the Co1–Co2 pairs at 3.13 Å and half of the Co2–Co2 pairs at 5.76 Å", "energy_meV_per_magnetic_atom": -1.3}, {"order": "spins opposed in none of the Co2–Co2 pairs at 3.10 Å, none of the Co1–Co2 pairs at 3.13 Å and all of the Co2–Co2 pairs at 5.76 Å", "energy_meV_per_magnetic_atom": -1.0}, {"order": "spins opposed in none of the Co2–Co2 pairs at 3.10 Å, half of the Co1–Co2 pairs at 3.13 Å and none of the Co2–Co2 pairs at 5.76 Å", "energy_meV_per_magnetic_atom": -0.3}, {"order": "parallel spins", "energy_meV_per_magnetic_atom": 0}, {"order": "spins opposed in all of the Co2–Co2 pairs at 3.10 Å, half of the Co1–Co2 pairs at 3.13 Å and half of the Co2–Co2 pairs at 5.76 Å", "energy_meV_per_magnetic_atom": 1.6}]}, "ground_state": {"method": "r²SCAN", "program": "dft", "energy_above_hull_meV_per_atom": 296}, "notes_on_the_results": {"notes": ["By their coarse meshes of k-points, the list's energies can be several meV off.", "The magnetic order is undecided, since the lowest states are too close to rank with confidence. One of them has opposed spins and no net moment, and the values are for another.", "No state is clearly lower than this one, of those found from 15 collinear starts. The list's distances and energies, per Co, are from rougher runs with fewer k-points, on the structure relaxed from parallel spins. With the full k-points, and relaxed only where that promised a gain, the best other state lies 0.5 meV per Co lower. That is so slight that parallel spins are shown by convention. The gap depends on the order: in r²SCAN and on the same k-points, another state, with opposed spins and no net moment, has a gap that is 0.11 eV wider. In the rougher runs, an opposed order at +1.6 meV per Co has a gap in r²SCAN that is 0.26 eV wider than parallel spins'. The list leaves out further states, from +0.7 up.", "Without a U, the gap in r²SCAN of a compound with moments on an open d shell can be several times too narrow."]}}